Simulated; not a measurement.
{"formula": "InCrF3", "space_group": "P-1", "property": "altermagnetism and spin splitting", "method": {"name": "r²SCAN+U+rVV10 (U = 1 eV on Cr)", "program": "dft", "known_error": "Its classing of a given order agreed with a second analysis for all 137 antiferromagnets in our tests, so it is as sure as the calculated order and structure."}, "notes": ["These values belong to the calculated collinear order, which may well not be the real one, and another order would have others.", "The remaining notes are on the crystal's structure and ground state.", "In our tests on five chlorides and bromides, the gap in r²SCAN with a U was up to 1.5 eV too narrow. We have tested no fluoride, whose gap may be several eV too narrow.", "r²SCAN+U+rVV10 can choose the wrong magnetic order, or give one to a crystal that really has none."], "caution": "The crystal's structure or ground state is in some doubt; see the notes after the results.", "values": {"is_altermagnet": false, "largest_spin_moment_within_a_sphere_μB": 2.84}, "structure": {"cell": {"a": 4.99, "b": 5.039, "c": 6.471, "alpha": 74.56, "beta": 85.32, "gamma": 80.86}, "sites": [["In", "2i", 0.1441, 0.2392, 0.3847], ["Cr", "2i", 0.4194, 0.7139, 0.1267], ["F", "2i", 0.2324, 0.0919, 0.0508], ["F", "2i", 0.3451, 0.6442, 0.8508], ["F", "2i", 0.497, 0.8015, 0.3855]], "relaxed_in": "r²SCAN+U+rVV10 (U = 1 eV on Cr)", "starting_structure": "a calculated one from the Alexandria database"}, "ground_state": {"method": "r²SCAN+U+rVV10", "program": "dft", "energy_above_hull_meV_per_atom": 154, "magnetic_order": "antiferromagnetic"}, "notes_on_the_results": {"notes": ["In the calculated order, spins are opposed in all of the Cr–Cr pairs at 3.02 Å and in all at 3.11 Å. The real crystal's pattern can be another.", "It isn't an altermagnet, since an inversion takes one spin's atoms to the other's, which makes the two spins' bands the same at every k-point. None of the orders that were searched is one.", "The remaining notes are on the crystal's structure and ground state.", "The crystal's relaxation began in space group C2/m with 10 atoms in the primitive cell, and didn't keep that symmetry.", "The pattern of the opposed spins is in doubt, since the order that was lowest in rougher runs seems to lack a change of structure by which the ground state gained.", "Against the structure on which the magnetic orders were first compared, the lowest one's relaxation strains the crystal by up to 21.1% and shifts atoms by up to 0.75 Å."]}}